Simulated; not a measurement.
{"formula": "RbH", "space_group": "Fm-3m", "property": "relaxed structure and ground state", "method": {"name": "vdW-DF-cx", "program": "VASP 6.6.1", "in_general": "The crystal is relaxed with density functional theory in VASP, a plane-wave PAW code, using vdW-DF-cx, a nonlocal van der Waals functional, with spin. DFT starts from a learned potential's guess (PET-MAD or PET-OMat) where that lies near the starting structure, and from the starting structure too where the guess goes far. A few collinear magnetic orders are tried wherever a moment survives, and the relaxation keeps the starting symmetry unless such an order lowers it. All this is at 0 K, for perfectly ordered crystals, without zero-point energy, spin–orbit coupling or a Hubbard U. VASP gives the energies, forces and stresses, and our own optimiser moves the atoms and the cell, with the stress corrected for the finite cutoff."}, "values": {"volume_Å3_per_atom": 26.64, "density_g_per_cm3": 2.69, "formation_energy_eV_per_atom": -0.239, "band_gap_eV": 2.97, "least_direct_gap_eV": 2.97, "magnetic_order": "none"}, "structure": {"cell": {"a": 5.973}, "sites": [["Rb", "4a", 0, 0, 0], ["H", "4b", 0.5, 0.5, 0.5]], "relaxed_in": "vdW-DF-cx", "starting_structure": "a measured one, of the deuterated compound, from the Crystallography Open Database", "before_relaxation": {"space_group": "Fm-3m", "cell": {"a": 6.026}, "sites": [["Rb", "4a", 0, 0, 0], ["H", "4b", 0.5, 0.5, 0.5]]}}, "measured": ["Measured at 298 K: a = 6.026 Å (Fahlquist et al., Journal of the American Chemical Society, 2011; COD 4106785). That crystal had deuterium in place of hydrogen. The relaxed volume is 2.6% smaller."], "notes_on_the_results": {"notes": ["Relaxed RbH: space group Fm-3m, 2 atoms in the primitive cell, 26.64 Å³ per atom, 2.69 g/cm³", "Neighbours: Rb has 6 H at 2.99 Å [RbH₆ octahedron]. H has 6 Rb at 2.99 Å.", "Formation energy: −0.239 eV per atom, from bcc Rb (space group Im-3m) and H₂ molecules.", "Magnetism: no moments survive from a start with parallel spins.", "Band gap (vdW-DF-cx): 2.97 eV, direct, at L."]}, "run_times": {"this_calculation": ["VASP, vdW-DF-cx single point (2 atoms, 5×5×5 k-mesh, spin-polarised, light settings): 18 s on 16 vCPUs (AMD EPYC).", "The learned potential PET-OMat, finite-difference Hessian to precondition DFT's relaxation, 2 runs (2 atoms): 7 to 8 s each on 4 vCPUs (Intel Xeon).", "VASP, vdW-DF-cx relaxation, 2 runs (2 atoms, 3 steps): 28 s (5×5×5 k-mesh) and 35 s (7×7×7 k-mesh) on 16 vCPUs.", "VASP, vdW-DF-cx single point with band energies (2 atoms, 6×6×6 k-mesh, bands at 50 k-points): 20 s on 16 vCPUs (Intel Xeon).", "Together these used 28 vCPU-minutes."]}}